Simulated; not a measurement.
{"formula": "MgSnO3", "space_group": "I4/mcm", "property": "quasiparticle band gap", "method": {"name": "G₀W₀ from r²SCAN, without phonons or spin–orbit coupling, but for the values that name the coupling", "program": "dft", "known_error": "In our tests on 25 oxides such as SnO₂, CaO and LaAlO₃, G₀W₀ from r²SCAN missed 12 measured band gaps by 0.4 eV on average, either way, and lay 0.3 above 13 edges of absorption."}, "notes": ["For the gap with spin–orbit coupling, each band edge is moved as the coupling moves it in r²SCAN.", "Excitons absorb light below this gap: by some tens of meV in a covalent semiconductor, by up to several tenths of an eV in an oxide, and by 1 to 4 eV where molecular ions or separate groups, such as NO₂⁻ or VO₄³⁻, hold them.", "The DFT code gives the quasiparticle levels, and our own scripts extrapolate them in plane waves and k-points and interpolate them onto a denser mesh of k-points.", "Coordinates of k are in the reciprocal axes of the conventional cell."], "structure": {"cell": {"a": 5.491, "c": 7.815}, "sites": [["Mg", "4b", 0, 0.5, 0.25], ["Sn", "4c", 0, 0, 0], ["O", "4a", 0, 0, 0.25], ["O", "8h", 0.1615, 0.6615, 0]], "relaxed_in": "r²SCAN", "starting_structure": "a guess, made by putting other elements into another crystal's structure, and relaxing or resizing it with learned potentials"}, "values": {"band_gap_eV": 3.95, "gap_type": "indirect", "valence_top_at": "zone-boundary point k = (0.5, 0.5, 0)", "conduction_bottom_at": "Γ", "least_direct_gap_eV": 4.23, "least_direct_gap_at": "Γ", "numerical_error_eV": 0.06, "quasiparticle_weight_at_valence_top": 0.77, "quasiparticle_weight_at_conduction_bottom": 0.84, "gap_between_the_same_states_in_r²SCAN_eV": 2.42, "gap_between_the_same_states_with_bare_exchange_eV": 11.2, "band_gap_with_spin_orbit_eV": 3.95, "least_direct_gap_with_spin_orbit_eV": 4.22}, "measured": ["Measured on MgSnO3 (phase not stated): optical gap 3.38 eV (film, direct allowed, spray-deposited from 1:1 Mg:Sn solution, annealed at 500 C, Tauc plot)."], "ground_state": {"method": "r²SCAN", "program": "dft", "energy_above_hull_meV_per_atom": 369, "band_gap_eV": 2.42, "band_gap_with_spin_orbit_eV": 2.42, "magnetic_order": "none"}, "notes_on_the_results": {"notes": ["On 64 k-points, with the screening and the empty bands cut off at 100 eV, G₀W₀'s gap is an unconverged 3.48 eV. Extrapolating the mesh, from 27 and 64 points, changes that by −0.01 eV. Extrapolating the basis, by runs with harder PAW files and cutoffs of up to 400 eV on a coarser mesh, and by a remainder that is fitted to higher cutoffs in small cells, changes it by +0.48 eV. The numerical error is about ±0.06 eV, mostly from the basis.", "Spin–orbit coupling changes r²SCAN's gap by under 0.02 eV.", "The remaining notes are on the crystal's structure and ground state.", "Another structure of this formula, one from the Materials Project in space group R-3, lies 360 meV per atom below the crystal."]}, "run_times": {"this_property": ["G₀W₀@r²SCAN quasiparticle energies with their ground state, 5 runs (10 atoms): from 9 s (3×3×3 k-mesh, 310 bands, 100 eV screening cutoff) to 38 s (4 k-points, 1,172 bands, 260 eV screening cutoff) on 4 vCPUs (Intel Xeon), summing to 96 s.", "G₀W₀@r²SCAN quasiparticle energies with their ground state (10 atoms, 4 k-points, 2,190 bands, 400 eV screening cutoff): 34 s on 16 vCPUs (Intel Xeon).", "r²SCAN single point with band energies (10 atoms, 75 k-points, bands at 11 k-points): 7 s on 4 vCPUs (Intel Xeon).", "r²SCAN+SOC single point with band energies (10 atoms, 75 k-points, with a search for the band edges over many further k-points): 11 s on 16 vCPUs (Intel Xeon).", "Together these used 19 vCPU-minutes."]}}